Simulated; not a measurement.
{"formula": "K2LiAlF6", "space_group": "Fm-3m", "property": "electric field gradients and quadrupole couplings", "method": {"name": "r²SCAN", "program": "dft", "known_error": "In our tests on 74 crystals, 83 quadrupole couplings of various elements lay typically 10% from the measured ones, and within 25% four times in five, though small ones can be far off."}, "notes": ["The gradients are for atoms at rest. Vzz is the tensor's principal value of largest size.", "The remaining notes are on the crystal's structure and ground state.", "The gap of a halide in r²SCAN is typically 25 to 35% too narrow, by our tests."], "structure": {"cell": {"a": 7.816}, "sites": [["K", "8c", 0.25, 0.25, 0.25], ["Li", "4a", 0, 0, 0], ["Al", "4b", 0.5, 0.5, 0.5], ["F", "24e", 0.2671, 0, 0]], "relaxed_in": "r²SCAN", "starting_structure": "a measured one from the Crystallography Open Database"}, "values": {"sites": {"K": {"Vzz_1e21_V_per_m2": 0.0}, "Li": {"Vzz_1e21_V_per_m2": 0.0}, "Al": {"Vzz_1e21_V_per_m2": 0.0}, "F": {"Vzz_1e21_V_per_m2": 6.95, "asymmetry": 0.0, "Vzz_axis": "along ⟨100⟩ (towards a neighbouring Al)"}}}, "ground_state": {"method": "r²SCAN", "program": "dft", "energy_above_hull_meV_per_atom": 0, "magnetic_order": "none"}, "notes_on_the_results": {"notes": ["Among the atoms of F, Vzz lies along 3 different directions.", "By Löwdin's projections, F's p orbital along the axis of Vzz holds 1.86 electrons, and the two across it 1.95 each on average. These counts move charge from anions to cations, so they compare only between sites with like neighbours, and to about 0.03 electron. In our tests an imbalance of under 0.2 electron followed the gradient poorly."]}, "run_times": {"this_property": ["r²SCAN single point with electric field gradients (10 atoms, 7×7×7 k-mesh): 4 s on 4 vCPUs (Intel Xeon).", "r²SCAN single point (10 atoms, 7×7×7 k-mesh): 4 s on 4 vCPUs (AMD EPYC).", "Together these used 32 vCPU-seconds."]}}